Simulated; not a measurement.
{"formula": "NdFe12B6", "space_group": "R-3m", "property": "plasma frequency and Fermi velocity", "method": {"name": "r²SCAN", "program": "Our DFT code and BoltzTraP2 26.3.1", "known_error": "In our tests on 28 metals, its plasma frequencies missed the measured ones by 13% in the median and were mostly too high, most of all in the magnets Fe and FeSn, at 1.7 and 2.6 times the measured."}, "notes": ["BoltzTraP2 interpolated the bands from 344 irreducible k-points. The sums over the Fermi surface are at 300 K, without spin–orbit coupling. The plasma frequency is Drude's, unscreened. All electrons are taken to have one mean free path λ, which isn't calculated. Correlations that make electrons heavier are left out.", "These are the figures of the magnetic order that is given, and can change much with that order.", "The remaining notes are on the crystal's structure and ground state.", "Nd is calculated as trivalent, with its 4f electrons held in the core, so their moment and levels are left out. Its PAW file is pslibrary's, regenerated with an added f projector that was set by agreement with VASP.", "r²SCAN puts the magnetic metals Cr, Fe and Co too low in energy beside many of their compounds, so one that has been made can seem unstable, most of all where that element is among its competing phases.", "r²SCAN can give a metal moments that are too large, or that the real one lacks, and can choose the wrong order."], "structure": {"cell": {"a": 9.662, "c": 7.471}, "sites": [["Nd", "3a", 0, 0, 0], ["Fe", "18g", 0.3734, 0, 0.5], ["Fe", "18h", 0.0896, 0.9104, 0.3629], ["B", "18h", 0.153, 0.847, 0.6126]], "relaxed_in": "r²SCAN", "starting_structure": "a calculated one from the Materials Project"}, "values": {"plasma_frequency_eV": 3.04, "rms_fermi_velocity_1e5_m_per_s": 2.49, "resistivity_times_mean_free_path_1e-16_ohm_m2": 16.1, "lowest_plasma_frequency_eV": 2.97, "highest_plasma_frequency_eV": 3.2, "resistivity_times_mean_free_path_along_best_axis_1e-16_ohm_m2": 13.1, "resistivity_times_mean_free_path_along_worst_axis_1e-16_ohm_m2": 18.2, "spin_polarisation_of_current_percent": 61}, "ground_state": {"method": "r²SCAN", "program": "our DFT code", "energy_above_hull_meV_per_atom": 67, "magnetic_order_without_4f_moments": "ferromagnetic"}, "notes_on_the_results": {"notes": ["The plasma frequency is 2.97 eV in the ab plane and 3.20 along c, with a root mean square of 3.04.", "The resistivity times λ is 18.2 × 10⁻¹⁶ Ω m² in the ab plane and 13.1 along c, with a harmonic mean of 16.1.", "The mean plasma frequency is 2.73 eV for the majority spin and 1.35 eV for the minority spin, which add in squares. In these sums the two spins have 0.20 and 0.41 states per eV and atom, with root-mean-square velocities of 3.90 and 1.35 × 10⁵ m/s. With one relaxation time, the current's spin polarisation is 61%, in favour of the majority spin."]}, "run_times": {"this_property": ["Our DFT code, r²SCAN single point with band energies, 8 runs (19 atoms, 400 k-points, spin-polarised): from 26 s (bands at 55 k-points) to 56 s (bands at 160 k-points) on 16 vCPUs (AMD EPYC), summing to 5.7 min.", "BoltzTraP2, band interpolation and Boltzmann transport, 3 runs (19 atoms, 18 bands): from 5 s (146 irreducible k-points) to 7 s (344 irreducible k-points) on 4 vCPUs (AMD EPYC), summing to 18 s.", "Together these used 93 vCPU-minutes."]}}